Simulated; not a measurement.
{"formula": "V2NiAu", "space_group": "P4/mmm", "property": "altermagnetism and spin splitting", "method": {"name": "r²SCAN", "program": "The DFT code and BoltzTraP2 26.3.1", "known_error": "Its classing of a given order agreed with a second analysis for all 137 antiferromagnets in our tests, and r²SCAN overstated the largest splitting by 40% in the one metal that we set against photoemission (Yang et al., arXiv:2405.12575)."}, "notes": ["In the calculated order, spins are opposed in all of the V–V pairs at 2.61 Å and in none at 3.69 Å. The real crystal's pattern can be another.", "The remaining notes are on the crystal's structure and ground state.", "r²SCAN can give a metal moments that are too large, or that the real one lacks, and can choose the wrong order."], "values": {"is_altermagnet": true, "largest_spin_moment_within_a_sphere_μB": 1.33, "wave_type": "d", "mean_splitting_in_the_top_1_eV_of_filled_states_eV": 0.045, "mean_splitting_in_the_bottom_1_eV_of_empty_states_eV": 0.039, "largest_splitting_in_those_filled_states_eV": 0.268, "largest_spin_polarisation_of_a_current_percent": null, "is_clearly_below_other_sorts_of_order": null, "best_other_order_less_best_altermagnet_meV_per_magnetic_atom": 18}, "structure": {"cell": {"a": 3.686, "c": 4.016}, "sites": [["V", "2e", 0, 0.5, 0.5], ["Ni", "1a", 0, 0, 0], ["Au", "1c", 0.5, 0.5, 0]], "relaxed_in": "r²SCAN", "starting_structure": "a calculated one from the Alexandria database"}, "ground_state": {"method": "r²SCAN", "program": "dft", "energy_above_hull_meV_per_atom": 75, "magnetic_order": "antiferromagnetic"}, "notes_on_the_results": {"notes": ["It is an altermagnet, of d-wave type. No translation or inversion takes one spin's atoms to the other's, but a fourfold rotation does. So the two spins' bands are split, with a sign that changes across two surfaces through Γ. Of the orders that were searched, the best that isn't an altermagnet lies 18 meV per V higher. That compares the best order of each sort on the structure and k-points of the search's rougher runs, and so leaves out what each gains by relaxing. An order that alternates from cell to cell is no altermagnet. For each of the 5 distinct ways to double the cell, the one that is most like this order was also run, with no atom moved from this order's own relaxed structure. The lowest of those, which alternates across the (111) planes, lies 34 meV per V higher. Of the others, 2 couldn't be compared, since they turned into an altermagnet as the electrons converged. The energy that is given for the best other order counts the lowest of the doubled cells too.", "The splittings leave out spin–orbit coupling, and are between each band and the same band of the other spin at its k-point. A mean splitting is over a mesh of 1,009 k-points that is skewed to keep off the planes where symmetry allows no splitting. The largest splitting found in the top 1 eV of the filled states is 0.27 eV, between −1.23 and −0.96 eV from the Fermi level, at a point near k = (0.5, 0.02, 0.29). Bands are paired in order of energy, which understates a splitting where they cross. By BoltzTraP2, at 300 K and with one relaxation time for both spins, a current is polarised by 3% at most, which is less than the k-mesh resolves. Here k is in the reciprocal axes of the conventional cell."]}, "run_times": {"this_property": ["r²SCAN single point with band energies (4 atoms, 3,718 k-points, bands at 504 k-points, spin-polarised): 17 s on 16 vCPUs (AMD EPYC).", "BoltzTraP2, band interpolation and Boltzmann transport for one spin (4 atoms, 7 bands, 588 irreducible k-points): 4 s on 16 vCPUs (Intel Xeon).", "r²SCAN single point, 5 runs (spin-polarised): from 29 s (4 atoms, 768 k-points) to 2.0 min (8 atoms, 384 k-points) on 4 vCPUs (Intel Xeon), summing to 6.4 min.", "r²SCAN single point, 3 runs (8 atoms, 384 k-points, spin-polarised): 8 to 15 s each on 16 vCPUs, summing to 38 s.", "Together these used 41 vCPU-minutes."]}}